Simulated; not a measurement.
{"title": "Infrared bands before and after a step.", "sort": "first ligand exchange", "process": "Steps of this sort occur in a precursor's half-cycle of atomic layer deposition. These molecules and this surface are one of many combinations that were calculated for comparison, and need not be a working process.", "equation": "O–H* + MoO₂Cl₂ → O–MoO₂Cl* + HCl", "notation": "A star marks what is bound to the surface.", "molecules": ["MoO₂Cl₂, dichlorodioxomolybdenum", "HCl, hydrogen chloride"], "series": [{"series": "on several surfaces: MoO₂Cl₂ binds at X–H and loses Cl as HCl", "what_changes": "the surface"}], "method": {"structures": "The slab was cut from the bulk crystal, with 7 atomic layers and an H-capped back. The lowest 2 layers and their H are held. The best arrangements from annealing with the learned potential PET-MAD-S were at most 0.01 eV lower in DFT. The cell has r²SCAN+rVV10's own lattice constants. A learned potential (or in a few steps a rule) proposed the step's product, and r²SCAN+rVV10 in our DFT code relaxed it and the surface before the step. Lower forms may exist. The periodic cell is 11.31 by 11.31 Å at 90°, with about 10 Å of vacuum along z. For this record each method relaxed all but the 32 held atoms again, in that same cell, by our quasi-Newton optimiser on VASP's forces, to 0.015 eV/Å unless a doubt says otherwise.", "dft": "Plane-wave PAW DFT in VASP 6.6.1, with a cutoff of 520 eV, a 2×2 mesh of k-points shifted from Γ by 0.5 and 0.5 of a step, Gaussian smearing of 0.01 eV, a dipole correction, and no spin unless a note says so. The slab's Ge has no semicore shells, but for some or all of the atoms that move. A value is r²SCAN+rVV10's unless it names another method.", "vibrations": "Each method's force constants are from central differences of its forces, at ±0.03 Å, or ±0.015 Å for an H on C, N, O, F or another H. Only the atoms whose positions are listed move: the added and the reacting groups, some other groups whose bond to H the step stretches, shortens or turns, and some of the atoms that hold them. The others are held in place, and atoms that a translation of the slab relates share their constants.", "bands": "A band gathers nearby modes with one assignment, and gives their summed intensity and their mean wavenumber, weighted by the intensities of r²SCAN+rVV10's modes. Another method's modes, and those with every moving H replaced by D, are matched by overlap, and left out where that is poor. Modes under 300 cm⁻¹ aren't given, nor the slab's own, nor most that are dark because like groups move out of phase. A band's coupling is the kinetic energy that the held neighbours would have as free masses, as a share of its own. It's stated from 4%, where the band is less sure, and the band is left out from 8%, or from 30% for a ligand's own motion. Some that are given still lie among the slab's own phonons, and would mix with them.", "assignments": "Our code makes the assignments, by each bond's share of the potential energy and the bends' kinetic energies. Shares are rough for bends, and for bonds in a ring or a bridge, so a name with a share under half is unsure too. “On” lists a group's bonded neighbours, and a dash says nothing of a bond's order. Symmetric and antisymmetric compare a bridge's bonds to like atoms, and otherwise the like bonds of the atom that is named first. A skeletal bend changes the directions of the named atom's bonds to heavy atoms. Its share is scaled down above 1100 cm⁻¹, where such motion is mostly recoil. A force constant is the Cartesian one between the bond's two atoms, along the bond, and not a valence one.", "intensities": "An intensity is the usual double-harmonic one, per mole of cells, for only the named directions of the field. The normal one is from the slope of the whole cell's dipole, so it includes the slab's screening, and is that for a field in the vacuum. That slope is found from the forces in fields of ±0.1 V/Å. The in-plane one sums both directions, from PBEsol's Born charges by perturbation theory, with no dipole correction. These are rough on so few k-points, and what their sum misses zero by is taken off the slab's own heavy atoms. ", "anharmonicity": "“With anharmonicity” is an estimate for stretches of H, which takes each bond as a Morse oscillator whose exponent is from DFT's forces at ±0.06 Å, with one exponent for all of a carbon's H. It's rough for hydrogen-bonded groups."}, "known_errors": ["Against 31 measured bands of groups on semiconductors, r²SCAN+rVV10's wavenumbers (with anharmonicity for stretches of H, and otherwise harmonic) are a median 0.6% off, or 12 cm⁻¹, with 12 too high. 30 are within 6%, and the worst is 7% off. Of 23 differences of 20 cm⁻¹ or more between like bands, 23 have the right sign, and their median error is 30%. That passed our marks, which were a median of 2.5%, nine in ten within 6%, four signs in five, and differences to 50%.", "Intensities weren't checked on surfaces. In 21 measured bands of 8 small gases, r²SCAN+rVV10's are a median 18% off, and lie between 0.7 and 1.6 times the measured ones, which are themselves unsure by 10 to 20%.", "The former's intensities of over 10 km/mol changed by a median of under 1% (at most 87%).", "The former's intensities of over 10 km/mol changed by a median 3% (at most 25%).", "Wavenumbers are unscaled, and are for this one structure at rest, with its periodic images moving in phase. Overtones, Fermi resonances, line widths, temperature, other conformers and sites, and coupling to groups that are held are all left out."], "before_the_step": {"moving_atoms": "Ge₄H₄O₃", "modes_given": "12 of 33", "bands": [{"assignment": "O–H stretch of OH on Ge", "at": "O75 O81 O83", "modes": 3, "harmonic_per_cm": {"r²SCAN+rVV10": 3758, "rev-vdW-DF2": 3622, "PBEsol": 3655}, "range_per_cm": [3752, 3762], "with_anharmonicity_per_cm": 3570, "harmonic_with_D_per_cm": 2736, "bond_Å": {"r²SCAN+rVV10": 0.965, "rev-vdW-DF2": 0.976, "PBEsol": 0.976}, "force_constant_eV_per_Å2": 48.8}, {"assignment": "Ge–H stretch of GeH on three Ge", "at": "Ge52", "modes": 1, "harmonic_per_cm": {"r²SCAN+rVV10": 2069, "rev-vdW-DF2": 1977, "PBEsol": 2008}, "with_anharmonicity_per_cm": 1989, "harmonic_with_D_per_cm": 1473, "bond_Å": {"r²SCAN+rVV10": 1.539, "rev-vdW-DF2": 1.554, "PBEsol": 1.547}, "force_constant_eV_per_Å2": 15.2}, {"assignment": "bend of OH on Ge", "at": "O75 O81 O83", "modes": 3, "harmonic_per_cm": {"r²SCAN+rVV10": 946, "rev-vdW-DF2": 917, "PBEsol": 915}, "range_per_cm": [931, 946], "harmonic_with_D_per_cm": 705}, {"assignment": "Ge–O stretch of OH on Ge", "at": "O75 O81 O83", "modes": 3, "harmonic_per_cm": {"r²SCAN+rVV10": 664, "rev-vdW-DF2": 615, "PBEsol": 638}, "range_per_cm": [646, 665], "harmonic_with_D_per_cm": 647, "bond_Å": {"r²SCAN+rVV10": 1.812, "rev-vdW-DF2": 1.837, "PBEsol": 1.822}, "force_constant_eV_per_Å2": 19.5}, {"assignment": "bend of GeH on three Ge", "at": "Ge52", "modes": 2, "harmonic_per_cm": {"r²SCAN+rVV10": 546, "rev-vdW-DF2": 509, "PBEsol": 519}, "range_per_cm": [529, 552], "harmonic_with_D_per_cm": 390, "normal_intensity_km_per_mol": {"r²SCAN+rVV10": 0.4, "rev-vdW-DF2": 0.4, "PBEsol": 0.3}}], "agreement": "rev-vdW-DF2's wavenumbers lie a mean 5.1% below r²SCAN+rVV10's, and it agrees on the order of 1 of 1 pair of bands 20 to 200 cm⁻¹ apart. PBEsol's wavenumbers lie a mean 3.6% below r²SCAN+rVV10's, and it agrees on the order of 1 of 1 pair of bands 20 to 200 cm⁻¹ apart.", "positions_Å": "Ge50 9.03 7.95 14.01; Ge52 19.28 14.65 14.05; Ge55 11.85 10.77 14.02; Ge56 14.69 13.61 14.01; O75 8.67 8.58 15.68; H76 8.08 7.98 16.15; H78 19.65 14.29 15.50; O81 11.44 11.34 15.68; H82 10.80 10.75 16.10; O83 14.33 14.24 15.68; H84 13.74 13.64 16.15"}, "after_the_step": {"moving_atoms": "MoGe₄H₃O₅Cl", "modes_given": "16 of 42", "bands": [{"assignment": "O–H stretch of OH on Ge", "at": "O75 O83", "modes": 2, "harmonic_per_cm": {"r²SCAN+rVV10": 3766, "rev-vdW-DF2": 3635, "PBEsol": 3655}, "range_per_cm": [3761, 3774], "with_anharmonicity_per_cm": 3578, "harmonic_with_D_per_cm": 2742, "bond_Å": {"r²SCAN+rVV10": 0.964, "rev-vdW-DF2": 0.975, "PBEsol": 0.975}, "force_constant_eV_per_Å2": 49.0}, {"assignment": "Ge–H stretch of GeH on three Ge", "at": "Ge52", "modes": 1, "harmonic_per_cm": {"r²SCAN+rVV10": 2096, "rev-vdW-DF2": 2007, "PBEsol": 2011}, "with_anharmonicity_per_cm": 2017, "harmonic_with_D_per_cm": 1493, "bond_Å": {"r²SCAN+rVV10": 1.535, "rev-vdW-DF2": 1.549, "PBEsol": 1.546}, "force_constant_eV_per_Å2": 15.7}, {"assignment": "symmetric Mo–O stretch of O on Mo", "at": "O87", "modes": 1, "harmonic_per_cm": {"r²SCAN+rVV10": 998, "rev-vdW-DF2": 960, "PBEsol": 976}, "harmonic_with_D_per_cm": 998, "normal_intensity_km_per_mol": {"r²SCAN+rVV10": 0.1, "rev-vdW-DF2": 1.0, "PBEsol": 1.6}, "bond_Å": {"r²SCAN+rVV10": 1.69, "rev-vdW-DF2": 1.704, "PBEsol": 1.697}, "force_constant_eV_per_Å2": 47.2}, {"assignment": "antisymmetric Mo–O stretch of O on Mo", "at": "O86", "share_percent": 69, "mixed_with": "bend of OH on Ge (22%)", "modes": 1, "harmonic_per_cm": {"r²SCAN+rVV10": 956, "rev-vdW-DF2": 923, "PBEsol": 932}, "harmonic_with_D_per_cm": 949, "bond_Å": {"r²SCAN+rVV10": 1.7, "rev-vdW-DF2": 1.715, "PBEsol": 1.706}, "force_constant_eV_per_Å2": 44.5}, {"assignment": "bend of OH on Ge", "at": "O75 O83", "modes": 2, "harmonic_per_cm": {"r²SCAN+rVV10": 918, "rev-vdW-DF2": 891, "PBEsol": 884}, "range_per_cm": [905, 931], "by_field_per_cm": {"normal": 905, "in_plane": 919}, "harmonic_with_D_per_cm": 694}, {"assignment": "Mo–O stretch of O on Ge and Mo", "at": "O81", "share_percent": 70, "mixed_with": "Ge–O stretch of O on Ge and Mo (25%)", "modes": 1, "harmonic_per_cm": {"r²SCAN+rVV10": 772, "rev-vdW-DF2": 737, "PBEsol": 750}, "harmonic_with_D_per_cm": 774, "bond_Å": {"r²SCAN+rVV10": 1.848, "rev-vdW-DF2": 1.855, "PBEsol": 1.849}, "force_constant_eV_per_Å2": 22.0}, {"assignment": "Ge–O stretch of OH on Ge", "at": "O75 O83", "modes": 2, "harmonic_per_cm": {"r²SCAN+rVV10": 634, "rev-vdW-DF2": 580, "PBEsol": 591}, "range_per_cm": [624, 650], "by_field_per_cm": {"normal": 639, "in_plane": 633}, "harmonic_with_D_per_cm": 609, "bond_Å": {"r²SCAN+rVV10": 1.831, "rev-vdW-DF2": 1.862, "PBEsol": 1.854}, "force_constant_eV_per_Å2": 17.9}, {"assignment": "bend of GeH on three Ge", "at": "Ge52", "modes": 2, "harmonic_per_cm": {"r²SCAN+rVV10": 557, "rev-vdW-DF2": 521, "PBEsol": 530}, "range_per_cm": [542, 566], "harmonic_with_D_per_cm": 397, "normal_intensity_km_per_mol": {"r²SCAN+rVV10": 0.3, "rev-vdW-DF2": 0.2, "PBEsol": 0.1}}, {"assignment": "Ge–O stretch of O on Ge and Mo", "at": "O81", "share_percent": 61, "mixed_with": "Mo–O stretch of O on Ge and Mo (21%)", "modes": 1, "harmonic_per_cm": {"r²SCAN+rVV10": 461, "rev-vdW-DF2": 439, "PBEsol": 449}, "harmonic_with_D_per_cm": 461, "normal_intensity_km_per_mol": {"r²SCAN+rVV10": 0.8, "rev-vdW-DF2": 0.9, "PBEsol": 0.6}, "bond_Å": {"r²SCAN+rVV10": 1.838, "rev-vdW-DF2": 1.858, "PBEsol": 1.839}, "force_constant_eV_per_Å2": 11.9}, {"assignment": "Mo–Cl stretch of Cl on Mo", "at": "Cl89", "share_percent": 64, "mixed_with": "skeletal bend at Mo on Cl and three O (33%)", "modes": 1, "harmonic_per_cm": {"r²SCAN+rVV10": 418, "rev-vdW-DF2": 404, "PBEsol": 405}, "harmonic_with_D_per_cm": 418, "bond_Å": {"r²SCAN+rVV10": 2.304, "rev-vdW-DF2": 2.312, "PBEsol": 2.309}, "force_constant_eV_per_Å2": 13.0}, {"assignment": "skeletal bend at Mo on Cl and three O", "at": "Mo85", "share_percent": 75, "modes": 1, "harmonic_per_cm": {"r²SCAN+rVV10": 364, "rev-vdW-DF2": 352, "PBEsol": 356}, "harmonic_with_D_per_cm": 363}, {"assignment": "skeletal bend at Mo on Cl and three O", "at": "Mo85", "share_percent": 54, "mixed_with": "skeletal bend at Ge on three Ge and O (32%)", "modes": 1, "harmonic_per_cm": {"r²SCAN+rVV10": 308, "rev-vdW-DF2": 298, "PBEsol": 302}, "harmonic_with_D_per_cm": 307, "normal_intensity_km_per_mol": {"r²SCAN+rVV10": 0.0, "rev-vdW-DF2": 0.0, "PBEsol": 0.5}}], "agreement": "rev-vdW-DF2's wavenumbers lie a mean 4.3% below r²SCAN+rVV10's, and it agrees on the order of 17 of 17 pairs of bands 20 to 200 cm⁻¹ apart. PBEsol's wavenumbers lie a mean 3.3% below r²SCAN+rVV10's, and it agrees on the order of 17 of 17 pairs of bands 20 to 200 cm⁻¹ apart.", "positions_Å": "Ge50 9.12 7.98 13.99; Ge52 7.96 14.65 14.08; Ge55 11.85 10.67 13.96; Ge56 14.74 13.64 14.01; O75 9.04 8.77 15.65; H76 8.70 8.21 16.36; H78 8.33 14.29 15.53; O81 11.20 10.82 15.67; O83 14.52 14.41 15.65; H84 14.15 13.80 16.30; Mo85 9.52 11.20 16.35; O86 8.42 11.41 15.07; O87 9.71 12.75 16.99; Cl89 8.74 10.12 18.23"}, "difference_spectrum": {"about": "r²SCAN+rVV10's harmonic spectrum of the moving groups alone, after the step less before, for a field along the normal, with Gaussian lines 20 cm⁻¹ wide at half height. These are its largest peaks above 1060 cm⁻¹ that come from the bands given, each as the km/mol of one line of the same height. A band that only shifts makes a loss beside a gain, though one of the two can be too low or too weak to be listed. Gases aren't included. Nor are any groups that were held, whose intensities can change by as much or more, as an adsorbate screens or turns them.", "peaks": [{"per_cm": 3777, "mostly": "O–H stretch of OH on Ge"}, {"per_cm": 3753, "mostly": "O–H stretch of OH on Ge"}, {"per_cm": 2097, "mostly": "Ge–H stretch of GeH on three Ge"}, {"per_cm": 2069, "mostly": "Ge–H stretch of GeH on three Ge"}], "held_groups": "By PBEsol's forces in fields of ±0.1 V/Å, and with each bond as a local mode, the held bonds' stretches' summed normal intensity goes from 56 to 36 km/mol for 3 Ge–H and from 14 to 5 km/mol for 1 O–H."}, "run_times": ["r²SCAN+rVV10 relaxation in VASP, after a rough warm-up in PBEsol, 2 runs (84 to 87 atoms): 952 to 1,416 s each on 32 vCPUs (AMD EPYC).", "r²SCAN+rVV10 force constants and dipole derivatives by finite differences in VASP, after a rough warm-up in PBEsol, 11 runs (84 to 87 atoms): 1,376 to 13,159 s each on 32 vCPUs (AMD EPYC).", "r²SCAN+rVV10 forces in two fields along the normal in VASP, after a rough warm-up in PBEsol, 2 runs (84 to 87 atoms): 585 to 764 s each on 32 vCPUs (AMD EPYC).", "rev-vdW-DF2 relaxation in VASP, after a rough warm-up in PBEsol, 2 runs (84 to 87 atoms): 1,463 to 1,876 s each on 16 vCPUs (AMD EPYC, Intel Xeon).", "rev-vdW-DF2 force constants and dipole derivatives by finite differences in VASP, after a rough warm-up in PBEsol, 12 runs (84 to 87 atoms): 1,134 to 13,759 s each on 16 vCPUs (AMD EPYC, Intel Xeon).", "rev-vdW-DF2 forces in two fields along the normal in VASP, after a rough warm-up in PBEsol, 2 runs (84 to 87 atoms): 610 to 1,071 s each on 16 vCPUs (AMD EPYC).", "PBEsol relaxation in VASP, after a rough warm-up in PBEsol, 2 runs (84 to 87 atoms): 713 to 2,020 s each on 16 vCPUs (AMD EPYC).", "PBEsol force constants and dipole derivatives by finite differences in VASP, after a rough warm-up in PBEsol, 12 runs (84 to 87 atoms): 641 to 10,118 s each on 16 vCPUs (AMD EPYC).", "PBEsol Born charges by perturbation theory in VASP, after a rough warm-up in PBEsol, 2 runs (84 to 87 atoms): 2,346 to 4,035 s each on 16 vCPUs (AMD EPYC, Intel Xeon).", "PBEsol forces in two fields along the normal in VASP, after a rough warm-up in PBEsol, 2 runs (84 to 87 atoms): 438 to 595 s each on 16 vCPUs (AMD EPYC)."]}